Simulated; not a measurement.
{"material": "amorphous Zr₀.₉Si₀.₁O₂ on GaN", "family": "amorphous insulators on GaN and silicon carbide", "design": {"channel": "GaN", "host": "Zr", "guest": "Si", "share": 0.1, "nitrogen": 0}, "what": "one periodic stack of amorphous Zr₀.₉Si₀.₁O₂ and GaN(0001), with two interfaces", "formula": "Ga120Zr32H18N120O81Si4", "method": "Quenched from the melt with the learned potential PET-MAD, and partly relaxed in r²SCAN with the channel's inner planes held. The barriers use this stack's line-up, HSE06 edges for the channel, and dielectric-dependent PBE0 edges for the vibrating glass. The channel is two mirrored halves, whose backs are capped with hydrogen and face each other across a gap.", "check_against_measurements": {"summary": "Barriers for holes were compared with 18 photoemission values from three groups, mostly of simple oxides on GaN. A change of insulator within one group's values was 0.63 eV off, against 1.03 eV for predicting no change, but among the metal oxides alone it was hardly better than predicting no change. Barriers for electrons failed the same check (1.6 eV off, no better than no change), and oxynitrides, the interface's own dipole and the other properties are unchecked.", "properties": {"barrier for holes": {"bar": "missed, with an error in a change of 0.63 eV, where 0.5 was allowed and predicting no change gives 1.03", "least_change_taken_as_resolved": "0.65 eV"}}, "failed": {"barrier for electrons": "an error in a change of 1.63 eV, against a bar of 0.50 and 1.60 for predicting no change"}}, "known_limit": "Against 12 measured cases on GaN and SiC, ten of this method's conduction edges were within about 0.8 eV, as often high as low. MgO's was about 3 eV too low, and that of an oxide of Al and Ti 1.5 eV too high. So a change in the barrier for electrons between insulators was no better than predicting none.", "caveats": ["By our own rule, a cell is partly crystallised if its cations' strongest Bragg peak is over half a perfect crystal's. Glassy ones have 0.15 to 0.4 of it, and some lie between.", "The hybrid's gaps of these glasses can miss those of real films by about 2 eV either way. Silica's is 9.9 eV against a measured 8.9 (Afanas'ev and Stesmans, 2000), and MgO's barriers on GaN are 2.3 eV for holes and 0.1 for electrons, against a measured 1.2 and 2.8 (Supardan and colleagues, 2019)."], "against_photoemission": "This very pair wasn't compared. In the check's ZrO₂ on GaN, the insulator's conduction edge over the channel's valence edge is 0.32 eV below one group's measured value, and the barrier for holes is 0.75 eV above one group's measured value. This design may miss by another amount.", "quench_ps": 13.8, "partly_crystallised": false, "strongest_bragg_peak_of_the_cations": 0.324, "barriers_ev": {"electrons": 1.537, "holes": 1.006}, "r2scan_gap_at_one_k_point_ev": 2.288, "largest_force_left_ev_angstrom": 0.087, "structure_from_learned_potential": {"lattice_angstrom": [[9.567, 5.524, 0.0], [-9.567, 5.524, 0.0], [0.0, 0.0, 45.078]], "sites_fractional": [["Ga", 0.9952, 0.5076, 0.6229], ["Ga", 0.1648, 0.8373, 0.6232], ["Ga", 0.9967, 0.9984, 0.6226], ["Ga", 0.1672, 0.3377, 0.6247], ["Ga", 0.3288, 0.6685, 0.6246], ["Ga", 0.331, 0.1755, 0.6233], ["Ga", 0.5, 0.5029, 0.6195], ["Ga", 0.6651, 0.8314, 0.6234], ["Ga", 0.4977, 0.9976, 0.6207], ["Ga", 0.6645, 0.3296, 0.6221], ["Ga", 0.8266, 0.6621, 0.6198], ["Ga", 0.8292, 0.162, 0.6249], ["N", 0.1648, 0.671, 0.6084], ["N", 0.3313, 0.0055, 0.6093], ["N", 0.1608, 0.1694, 0.6085], ["N", 0.3302, 0.5027, 0.6086], ["N", 0.4977, 0.8291, 0.6087], ["N", 0.4997, 0.3345, 0.6079], ["N", 0.6656, 0.6693, 0.6064], ["N", 0.8305, 0.998, 0.6087], ["N", 0.6658, 0.1627, 0.6076], ["N", 0.8283, 0.4969, 0.6072], ["N", 0.9968, 0.8314, 0.6084], ["N", 0.9967, 0.3357, 0.6113], ["Ga", 0.1668, 0.6674, 0.5652], ["Ga", 0.3328, 0.0009, 0.5653], ["Ga", 0.1658, 0.1674, 0.5653], ["Ga", 0.332, 0.5005, 0.5652], ["Ga", 0.4998, 0.8318, 0.5652], ["Ga", 0.5001, 0.3329, 0.5647], ["Ga", 0.6668, 0.6677, 0.5639], ["Ga", 0.8328, 0.9998, 0.5654], ["Ga", 0.6673, 0.1661, 0.5648], ["Ga", 0.8329, 0.4991, 0.5644], ["Ga", 0.0001, 0.8335, 0.5649], ["Ga", 0.9994, 0.3333, 0.5663], ["N", 0.0, 0.5, 0.5506], ["N", 0.1667, 0.8333, 0.5506], ["N", 0.0, 0.0, 0.5506], ["N", 0.1667, 0.3333, 0.5506], ["N", 0.3333, 0.6667, 0.5506], ["N", 0.3333, 0.1667, 0.5506], ["N", 0.5, 0.5, 0.5506], ["N", 0.6667, 0.8333, 0.5506], ["N", 0.5, 0.0, 0.5506], ["N", 0.6667, 0.3333, 0.5506], ["N", 0.8333, 0.6667, 0.5506], ["N", 0.8333, 0.1667, 0.5506], ["Ga", 0.0, 0.5, 0.5072], ["Ga", 0.1667, 0.8333, 0.5072], ["Ga", 0.0, 0.0, 0.5072], ["Ga", 0.1667, 0.3333, 0.5072], ["Ga", 0.3333, 0.6667, 0.5072], ["Ga", 0.3333, 0.1667, 0.5072], ["Ga", 0.5, 0.5, 0.5072], ["Ga", 0.6667, 0.8333, 0.5072], ["Ga", 0.5, 0.0, 0.5072], ["Ga", 0.6667, 0.3333, 0.5072], ["Ga", 0.8333, 0.6667, 0.5072], ["Ga", 0.8333, 0.1667, 0.5072], ["N", 0.1667, 0.6667, 0.493], ["N", 0.3333, 1.0, 0.493], ["N", 0.1667, 0.1667, 0.493], ["N", 0.3333, 0.5, 0.493], ["N", 0.5, 0.8333, 0.493], ["N", 0.5, 0.3333, 0.493], ["N", 0.6667, 0.6667, 0.493], ["N", 0.8333, 1.0, 0.493], ["N", 0.6667, 0.1667, 0.493], ["N", 0.8333, 0.5, 0.493], ["N", 0.0, 0.8333, 0.493], ["N", 1.0, 0.3333, 0.493], ["Ga", 0.1667, 0.6667, 0.4496], ["Ga", 0.3333, 1.0, 0.4496], ["Ga", 0.1667, 0.1667, 0.4496], ["Ga", 0.3333, 0.5, 0.4496], ["Ga", 0.5, 0.8333, 0.4496], ["Ga", 0.5, 0.3333, 0.4496], ["Ga", 0.6667, 0.6667, 0.4496], ["Ga", 0.8333, 1.0, 0.4496], ["Ga", 0.6667, 0.1667, 0.4496], ["Ga", 0.8333, 0.5, 0.4496], ["Ga", 0.0, 0.8333, 0.4496], ["Ga", 1.0, 0.3333, 0.4496], ["N", 0.0, 0.5, 0.4354], ["N", 0.1667, 0.8333, 0.4354], ["N", 0.0, 0.0, 0.4354], ["N", 0.1667, 0.3333, 0.4354], ["N", 0.3333, 0.6667, 0.4354], ["N", 0.3333, 0.1667, 0.4354], ["N", 0.5, 0.5, 0.4354], ["N", 0.6667, 0.8333, 0.4354], ["N", 0.5, 0.0, 0.4354], ["N", 0.6667, 0.3333, 0.4354], ["N", 0.8333, 0.6667, 0.4354], ["N", 0.8333, 0.1667, 0.4354], ["Ga", 0.0, 0.5, 0.392], ["Ga", 0.1667, 0.8333, 0.392], ["Ga", 0.0, 0.0, 0.392], ["Ga", 0.1667, 0.3333, 0.392], ["Ga", 0.3333, 0.6667, 0.392], ["Ga", 0.3333, 0.1667, 0.392], ["Ga", 0.5, 0.5, 0.392], ["Ga", 0.6667, 0.8333, 0.392], ["Ga", 0.5, 0.0, 0.392], ["Ga", 0.6667, 0.3333, 0.392], ["Ga", 0.8333, 0.6667, 0.392], ["Ga", 0.8333, 0.1667, 0.392], ["N", 0.1667, 0.6667, 0.3778], ["N", 0.3333, 1.0, 0.3778], ["N", 0.1667, 0.1667, 0.3778], ["N", 0.3333, 0.5, 0.3778], ["N", 0.5, 0.8333, 0.3778], ["N", 0.5, 0.3333, 0.3778], ["N", 0.6667, 0.6667, 0.3778], ["N", 0.8333, 1.0, 0.3778], ["N", 0.6667, 0.1667, 0.3778], ["N", 0.8333, 0.5, 0.3778], ["N", 0.0, 0.8333, 0.3778], ["N", 1.0, 0.3333, 0.3778], ["H", 0.3333, 1.0, 0.3551], ["H", 0.1667, 0.1667, 0.3551], ["H", 0.3333, 0.5, 0.3551], ["H", 0.5, 0.8333, 0.3551], ["H", 0.6667, 0.6667, 0.3551], ["H", 0.6667, 0.1667, 0.3551], ["H", 0.8333, 0.5, 0.3551], ["H", 0.0, 0.8333, 0.3551], ["H", 1.0, 0.3333, 0.3551], ["Ga", 0.9978, 0.493, 0.9993], ["Ga", 0.1656, 0.8304, 0.0004], ["Ga", 0.9983, 0.9918, 0.9969], ["Ga", 0.1669, 0.3303, 0.0029], ["Ga", 0.3337, 0.6645, 0.001], ["Ga", 0.3317, 0.1592, 0.0004], ["Ga", 0.4959, 0.4951, 0.0007], ["Ga", 0.6654, 0.8285, 0.0002], ["Ga", 0.5014, 0.9983, 0.0026], ["Ga", 0.6633, 0.3324, 0.0018], ["Ga", 0.8369, 0.6641, 0.9986], ["Ga", 0.8322, 0.1611, 0.9996], ["N", 0.1637, 0.661, 0.0134], ["N", 0.3326, 0.995, 0.0153], ["N", 0.1639, 0.1603, 0.0131], ["N", 0.3332, 0.4974, 0.0156], ["N", 0.4995, 0.8296, 0.0152], ["N", 0.4952, 0.3298, 0.015], ["N", 0.6666, 0.6604, 0.0126], ["N", 0.8345, 0.9963, 0.0135], ["N", 0.6696, 0.1677, 0.0142], ["N", 0.8339, 0.4975, 0.0142], ["N", 0.999, 0.8294, 0.0143], ["N", 0.9977, 0.3275, 0.0143], ["Ga", 0.1661, 0.666, 0.0572], ["Ga", 0.3329, 0.9992, 0.0581], ["Ga", 0.1658, 0.1646, 0.0571], ["Ga", 0.3338, 0.5, 0.0584], ["Ga", 0.5001, 0.8326, 0.0581], ["Ga", 0.4991, 0.3329, 0.058], ["Ga", 0.6672, 0.6658, 0.057], ["Ga", 0.8344, 0.9998, 0.057], ["Ga", 0.6678, 0.1672, 0.0578], ["Ga", 0.8341, 0.5006, 0.0574], ["Ga", 0.9998, 0.8331, 0.0573], ["Ga", 0.9991, 0.3327, 0.0577], ["N", 0.0, 0.5, 0.0718], ["N", 0.1667, 0.8333, 0.0718], ["N", 0.0, 0.0, 0.0718], ["N", 0.1667, 0.3333, 0.0718], ["N", 0.3333, 0.6667, 0.0718], ["N", 0.3333, 0.1667, 0.0718], ["N", 0.5, 0.5, 0.0718], ["N", 0.6667, 0.8333, 0.0718], ["N", 0.5, 0.0, 0.0718], ["N", 0.6667, 0.3333, 0.0718], ["N", 0.8333, 0.6667, 0.0718], ["N", 0.8333, 0.1667, 0.0718], ["Ga", 0.0, 0.5, 0.1152], ["Ga", 0.1667, 0.8333, 0.1152], ["Ga", 0.0, 0.0, 0.1152], ["Ga", 0.1667, 0.3333, 0.1152], ["Ga", 0.3333, 0.6667, 0.1152], ["Ga", 0.3333, 0.1667, 0.1152], ["Ga", 0.5, 0.5, 0.1152], ["Ga", 0.6667, 0.8333, 0.1152], ["Ga", 0.5, 0.0, 0.1152], ["Ga", 0.6667, 0.3333, 0.1152], ["Ga", 0.8333, 0.6667, 0.1152], ["Ga", 0.8333, 0.1667, 0.1152], ["N", 0.1667, 0.6667, 0.1294], ["N", 0.3333, 1.0, 0.1294], ["N", 0.1667, 0.1667, 0.1294], ["N", 0.3333, 0.5, 0.1294], ["N", 0.5, 0.8333, 0.1294], ["N", 0.5, 0.3333, 0.1294], ["N", 0.6667, 0.6667, 0.1294], ["N", 0.8333, 1.0, 0.1294], ["N", 0.6667, 0.1667, 0.1294], ["N", 0.8333, 0.5, 0.1294], ["N", 0.0, 0.8333, 0.1294], ["N", 1.0, 0.3333, 0.1294], ["Ga", 0.1667, 0.6667, 0.1728], ["Ga", 0.3333, 1.0, 0.1728], ["Ga", 0.1667, 0.1667, 0.1728], ["Ga", 0.3333, 0.5, 0.1728], ["Ga", 0.5, 0.8333, 0.1728], ["Ga", 0.5, 0.3333, 0.1728], ["Ga", 0.6667, 0.6667, 0.1728], ["Ga", 0.8333, 1.0, 0.1728], ["Ga", 0.6667, 0.1667, 0.1728], ["Ga", 0.8333, 0.5, 0.1728], ["Ga", 0.0, 0.8333, 0.1728], ["Ga", 1.0, 0.3333, 0.1728], ["N", 0.0, 0.5, 0.187], ["N", 0.1667, 0.8333, 0.187], ["N", 0.0, 0.0, 0.187], ["N", 0.1667, 0.3333, 0.187], ["N", 0.3333, 0.6667, 0.187], ["N", 0.3333, 0.1667, 0.187], ["N", 0.5, 0.5, 0.187], ["N", 0.6667, 0.8333, 0.187], ["N", 0.5, 0.0, 0.187], ["N", 0.6667, 0.3333, 0.187], ["N", 0.8333, 0.6667, 0.187], ["N", 0.8333, 0.1667, 0.187], ["Ga", 0.0, 0.5, 0.2305], ["Ga", 0.1667, 0.8333, 0.2305], ["Ga", 0.0, 0.0, 0.2305], ["Ga", 0.1667, 0.3333, 0.2305], ["Ga", 0.3333, 0.6667, 0.2305], ["Ga", 0.3333, 0.1667, 0.2305], ["Ga", 0.5, 0.5, 0.2305], ["Ga", 0.6667, 0.8333, 0.2305], ["Ga", 0.5, 0.0, 0.2305], ["Ga", 0.6667, 0.3333, 0.2305], ["Ga", 0.8333, 0.6667, 0.2305], ["Ga", 0.8333, 0.1667, 0.2305], ["N", 0.1667, 0.6667, 0.2447], ["N", 0.3333, 1.0, 0.2447], ["N", 0.1667, 0.1667, 0.2447], ["N", 0.3333, 0.5, 0.2447], ["N", 0.5, 0.8333, 0.2447], ["N", 0.5, 0.3333, 0.2447], ["N", 0.6667, 0.6667, 0.2447], ["N", 0.8333, 1.0, 0.2447], ["N", 0.6667, 0.1667, 0.2447], ["N", 0.8333, 0.5, 0.2447], ["N", 0.0, 0.8333, 0.2447], ["N", 1.0, 0.3333, 0.2447], ["H", 0.3333, 1.0, 0.2673], ["H", 0.1667, 0.1667, 0.2673], ["H", 0.3333, 0.5, 0.2673], ["H", 0.5, 0.8333, 0.2673], ["H", 0.6667, 0.6667, 0.2673], ["H", 0.6667, 0.1667, 0.2673], ["H", 0.8333, 0.5, 0.2673], ["H", 0.0, 0.8333, 0.2673], ["H", 1.0, 0.3333, 0.2673], ["O", 0.4136, 0.8203, 0.7262], ["Zr", 0.1055, 0.3917, 0.8186], ["O", 0.7954, 0.9053, 0.7466], ["O", 0.1942, 0.3858, 0.666], ["O", 0.4657, 0.8809, 0.9105], ["O", 0.8162, 0.7679, 0.7046], ["O", 0.4226, 0.0709, 0.7053], ["Zr", 0.0004, 0.2924, 0.9325], ["O", 0.4868, 0.7015, 0.8615], ["Zr", 0.8461, 0.9865, 0.6971], ["O", 0.665, 0.2702, 0.7252], ["O", 0.6602, 0.8316, 0.96], ["Zr", 0.4958, 0.2336, 0.8718], ["O", 0.6038, 0.4625, 0.76], ["O", 0.3381, 0.6396, 0.9609], ["O", 0.9987, 0.0177, 0.8318], ["O", 0.9518, 0.2054, 0.7993], ["Zr", 0.0102, 0.8274, 0.9293], ["O", 0.7364, 0.769, 0.7953], ["Zr", 0.3523, 0.9541, 0.9332], ["O", 0.3085, 0.214, 0.6623], ["O", 0.0694, 0.0248, 0.7785], ["O", 0.6875, 0.0178, 0.7141], ["Si", 0.787, 0.249, 0.8766], ["O", 0.1904, 0.5092, 0.8549], ["Zr", 0.77, 0.2201, 0.8066], ["O", 0.4288, 0.8356, 0.7843], ["O", 0.19, 0.8584, 0.9037], ["O", 0.6841, 0.8077, 0.6649], ["O", 0.2814, 0.4779, 0.912], ["O", 0.2746, 0.5115, 0.7191], ["Zr", 0.427, 0.9978, 0.8044], ["O", 0.1086, 0.8908, 0.7186], ["O", 0.939, 0.4274, 0.8196], ["O", 0.2476, 0.0787, 0.861], ["O", 0.4461, 0.2179, 0.8293], ["O", 0.6019, 0.071, 0.832], ["O", 0.937, 0.3687, 0.7138], ["O", 0.7447, 0.5199, 0.8166], ["O", 0.7266, 0.9371, 0.8964], ["Zr", 0.6446, 0.7025, 0.835], ["Zr", 0.1219, 0.8839, 0.7641], ["Zr", 0.48, 0.3162, 0.9339], ["O", 0.1753, 0.3585, 0.961], ["O", 0.5789, 0.5785, 0.7086], ["O", 0.9118, 0.7215, 0.7674], ["Zr", 0.3429, 0.4823, 0.8667], ["O", 0.4822, 0.5023, 0.8282], ["Si", 0.6752, 0.6619, 0.6785], ["O", 0.5302, 0.6924, 0.7555], ["O", 0.0057, 0.6957, 0.8384], ["O", 0.9976, 0.9901, 0.6636], ["O", 0.729, 0.9172, 0.8408], ["O", 0.6451, 0.122, 0.8906], ["Zr", 0.5363, 0.3901, 0.8006], ["Zr", 0.4592, 0.2012, 0.7437], ["O", 0.8057, 0.122, 0.6653], ["O", 0.714, 0.0385, 0.7832], ["Zr", 0.935, 0.5825, 0.7941], ["Zr", 0.6368, 0.143, 0.6866], ["O", 0.8701, 0.2008, 0.8548], ["Zr", 0.9104, 0.02, 0.872], ["O", 0.8635, 0.6567, 0.9575], ["O", 0.8454, 0.5463, 0.7196], ["O", 0.7968, 0.6365, 0.661], ["O", 0.8853, 0.3492, 0.9043], ["O", 0.5174, 0.0025, 0.9619], ["O", 0.224, 0.5046, 0.7857], ["Si", 0.8259, 0.398, 0.7315], ["O", 0.3402, 0.009, 0.7609], ["Zr", 0.827, 0.4781, 0.9339], ["O", 0.1448, 0.6716, 0.7122], ["Zr", 0.707, 0.6749, 0.7482], ["O", 0.5218, 0.5343, 0.6598], ["O", 0.2185, 0.3043, 0.837], ["O", 0.0096, 0.1759, 0.9028], ["O", 0.9699, 0.4513, 0.9585], ["O", 0.3554, 0.151, 0.9603], ["O", 0.036, 0.1104, 0.7122], ["Zr", 0.2142, 0.1351, 0.8172], ["O", 0.2172, 0.9434, 0.811], ["O", 0.7345, 0.6581, 0.867], ["O", 0.4242, 0.3553, 0.8889], ["O", 0.1624, 0.8587, 0.6652], ["O", 0.9987, 0.9603, 0.9571], ["Zr", 0.5573, 0.9176, 0.8663], ["O", 0.3517, 0.2469, 0.7809], ["Zr", 0.3698, 0.4255, 0.6942], ["Zr", 0.6544, 0.9661, 0.9348], ["O", 0.666, 0.2966, 0.6613], ["O", 0.851, 0.4044, 0.7674], ["O", 0.9793, 0.9006, 0.8907], ["O", 0.8349, 0.1491, 0.9567], ["O", 0.1363, 0.7003, 0.7748], ["Zr", 0.2888, 0.6571, 0.7568], ["O", 0.6557, 0.3933, 0.9061], ["O", 0.4929, 0.9726, 0.6616], ["O", 0.726, 0.3343, 0.8569], ["O", 0.4224, 0.1312, 0.91], ["O", 0.6502, 0.3626, 0.9615], ["Zr", 0.1726, 0.072, 0.6919], ["O", 0.3646, 0.8955, 0.8504], ["O", 0.1766, 0.8418, 0.9595], ["O", 0.3378, 0.2605, 0.7185], ["O", 0.5819, 0.2017, 0.7847], ["O", 0.9278, 0.6269, 0.903], ["Si", 0.3181, 0.4985, 0.9465], ["Zr", 0.327, 0.8514, 0.6905], ["Zr", 0.1153, 0.4941, 0.6906], ["O", 0.9989, 0.553, 0.6634], ["Zr", 0.5994, 0.8972, 0.7513], ["O", 0.3005, 0.6805, 0.665], ["Zr", 0.8739, 0.9865, 0.7931], ["Zr", 0.1752, 0.878, 0.8592], ["O", 0.4455, 0.4673, 0.9575], ["Zr", 0.8353, 0.5601, 0.8617], ["Zr", 0.974, 0.6993, 0.6922]]}, "structure_after_r2scan": {"lattice_angstrom": [[9.567, 5.524, 0.0], [-9.567, 5.524, 0.0], [0.0, 0.0, 45.078]], "sites_fractional": [["Ga", 0.9989, 0.5106, 0.6225], ["Ga", 0.1687, 0.8402, 0.6229], ["Ga", 0.0008, 0.0021, 0.6224], ["Ga", 0.1721, 0.3419, 0.6248], ["Ga", 0.333, 0.673, 0.6245], ["Ga", 0.3346, 0.1775, 0.6228], ["Ga", 0.5041, 0.5067, 0.6198], ["Ga", 0.6695, 0.8352, 0.6232], ["Ga", 0.5019, 0.0016, 0.6207], ["Ga", 0.6685, 0.3339, 0.6217], ["Ga", 0.8306, 0.6655, 0.6196], ["Ga", 0.8334, 0.1659, 0.6244], ["N", 0.1689, 0.674, 0.6081], ["N", 0.3353, 0.008, 0.6089], ["N", 0.1646, 0.1729, 0.6084], ["N", 0.3346, 0.5066, 0.6087], ["N", 0.5021, 0.8331, 0.6088], ["N", 0.5031, 0.3383, 0.6079], ["N", 0.6693, 0.6727, 0.6064], ["N", 0.8344, 0.0013, 0.6086], ["N", 0.6695, 0.1666, 0.6075], ["N", 0.8322, 0.5007, 0.6069], ["N", 0.0004, 0.8348, 0.6083], ["N", 0.0014, 0.3393, 0.6112], ["Ga", 0.1674, 0.6679, 0.5651], ["Ga", 0.3334, 0.0012, 0.5652], ["Ga", 0.1662, 0.1679, 0.5652], ["Ga", 0.3326, 0.5009, 0.5653], ["Ga", 0.5002, 0.8323, 0.5653], ["Ga", 0.5005, 0.3335, 0.5648], ["Ga", 0.6671, 0.668, 0.5639], ["Ga", 0.8332, 0.0001, 0.5653], ["Ga", 0.6676, 0.1665, 0.5648], ["Ga", 0.8333, 0.4996, 0.5642], ["Ga", 0.0006, 0.8339, 0.5649], ["Ga", 0.0002, 0.3338, 0.5663], ["N", 0.0, 0.5, 0.5506], ["N", 0.1667, 0.8333, 0.5506], ["N", 0.0, 0.0, 0.5506], ["N", 0.1667, 0.3333, 0.5506], ["N", 0.3333, 0.6667, 0.5506], ["N", 0.3333, 0.1667, 0.5506], ["N", 0.5, 0.5, 0.5506], ["N", 0.6667, 0.8333, 0.5506], ["N", 0.5, 0.0, 0.5506], ["N", 0.6667, 0.3333, 0.5506], ["N", 0.8333, 0.6667, 0.5506], ["N", 0.8333, 0.1667, 0.5506], ["Ga", 0.0, 0.5, 0.5072], ["Ga", 0.1667, 0.8333, 0.5072], ["Ga", 0.0, 0.0, 0.5072], ["Ga", 0.1667, 0.3333, 0.5072], ["Ga", 0.3333, 0.6667, 0.5072], ["Ga", 0.3333, 0.1667, 0.5072], ["Ga", 0.5, 0.5, 0.5072], ["Ga", 0.6667, 0.8333, 0.5072], ["Ga", 0.5, 0.0, 0.5072], ["Ga", 0.6667, 0.3333, 0.5072], ["Ga", 0.8333, 0.6667, 0.5072], ["Ga", 0.8333, 0.1667, 0.5072], ["N", 0.1667, 0.6667, 0.493], ["N", 0.3333, 1.0, 0.493], ["N", 0.1667, 0.1667, 0.493], ["N", 0.3333, 0.5, 0.493], ["N", 0.5, 0.8333, 0.493], ["N", 0.5, 0.3333, 0.493], ["N", 0.6667, 0.6667, 0.493], ["N", 0.8333, 1.0, 0.493], ["N", 0.6667, 0.1667, 0.493], ["N", 0.8333, 0.5, 0.493], ["N", 0.0, 0.8333, 0.493], ["N", 1.0, 0.3333, 0.493], ["Ga", 0.1667, 0.6667, 0.4496], ["Ga", 0.3333, 1.0, 0.4496], ["Ga", 0.1667, 0.1667, 0.4496], ["Ga", 0.3333, 0.5, 0.4496], ["Ga", 0.5, 0.8333, 0.4496], ["Ga", 0.5, 0.3333, 0.4496], ["Ga", 0.6667, 0.6667, 0.4496], ["Ga", 0.8333, 1.0, 0.4496], ["Ga", 0.6667, 0.1667, 0.4496], ["Ga", 0.8333, 0.5, 0.4496], ["Ga", 0.0, 0.8333, 0.4496], ["Ga", 1.0, 0.3333, 0.4496], ["N", 0.0, 0.5, 0.4354], ["N", 0.1667, 0.8333, 0.4354], ["N", 0.0, 0.0, 0.4354], ["N", 0.1667, 0.3333, 0.4354], ["N", 0.3333, 0.6667, 0.4354], ["N", 0.3333, 0.1667, 0.4354], ["N", 0.5, 0.5, 0.4354], ["N", 0.6667, 0.8333, 0.4354], ["N", 0.5, 0.0, 0.4354], ["N", 0.6667, 0.3333, 0.4354], ["N", 0.8333, 0.6667, 0.4354], ["N", 0.8333, 0.1667, 0.4354], ["Ga", 0.0, 0.5, 0.392], ["Ga", 0.1667, 0.8333, 0.392], ["Ga", 0.0, 0.0, 0.392], ["Ga", 0.1667, 0.3333, 0.392], ["Ga", 0.3333, 0.6667, 0.392], ["Ga", 0.3333, 0.1667, 0.392], ["Ga", 0.5, 0.5, 0.392], ["Ga", 0.6667, 0.8333, 0.392], ["Ga", 0.5, 0.0, 0.392], ["Ga", 0.6667, 0.3333, 0.392], ["Ga", 0.8333, 0.6667, 0.392], ["Ga", 0.8333, 0.1667, 0.392], ["N", 0.1667, 0.6667, 0.3778], ["N", 0.3333, 1.0, 0.3778], ["N", 0.1667, 0.1667, 0.3778], ["N", 0.3333, 0.5, 0.3778], ["N", 0.5, 0.8333, 0.3778], ["N", 0.5, 0.3333, 0.3778], ["N", 0.6667, 0.6667, 0.3778], ["N", 0.8333, 1.0, 0.3778], ["N", 0.6667, 0.1667, 0.3778], ["N", 0.8333, 0.5, 0.3778], ["N", 0.0, 0.8333, 0.3778], ["N", 1.0, 0.3333, 0.3778], ["H", 0.3333, 1.0, 0.3551], ["H", 0.1667, 0.1667, 0.3551], ["H", 0.3333, 0.5, 0.3551], ["H", 0.5, 0.8333, 0.3551], ["H", 0.6667, 0.6667, 0.3551], ["H", 0.6667, 0.1667, 0.3551], ["H", 0.8333, 0.5, 0.3551], ["H", 0.0, 0.8333, 0.3551], ["H", 1.0, 0.3333, 0.3551], ["Ga", 0.997, 0.4933, 0.9989], ["Ga", 0.166, 0.8315, 0.9996], ["Ga", 0.9982, 0.9923, 0.997], ["Ga", 0.1672, 0.332, 0.0019], ["Ga", 0.3335, 0.6656, 0.0012], ["Ga", 0.3316, 0.1612, 0.0006], ["Ga", 0.4959, 0.4955, 0.0007], ["Ga", 0.665, 0.8277, 1.0], ["Ga", 0.5005, 0.9986, 0.002], ["Ga", 0.6629, 0.3337, 0.0016], ["Ga", 0.8367, 0.6644, 0.9984], ["Ga", 0.8311, 0.1606, 0.9996], ["N", 0.1633, 0.6618, 0.0132], ["N", 0.3326, 0.9959, 0.0151], ["N", 0.1633, 0.1621, 0.0131], ["N", 0.3327, 0.4979, 0.0155], ["N", 0.5002, 0.8308, 0.015], ["N", 0.4956, 0.3311, 0.0153], ["N", 0.6668, 0.6607, 0.0128], ["N", 0.8334, 0.9958, 0.0134], ["N", 0.6687, 0.168, 0.014], ["N", 0.8341, 0.4982, 0.0142], ["N", 0.9995, 0.8296, 0.0142], ["N", 0.9976, 0.3276, 0.0139], ["Ga", 0.1658, 0.6662, 0.057], ["Ga", 0.3329, 0.9992, 0.0579], ["Ga", 0.1656, 0.1652, 0.057], ["Ga", 0.3336, 0.4999, 0.0583], ["Ga", 0.5002, 0.8329, 0.0579], ["Ga", 0.4992, 0.3332, 0.0581], ["Ga", 0.6673, 0.6658, 0.057], ["Ga", 0.8341, 0.9996, 0.0569], ["Ga", 0.6675, 0.1672, 0.0576], ["Ga", 0.8341, 0.5007, 0.0573], ["Ga", 0.9998, 0.833, 0.0571], ["Ga", 0.9993, 0.3327, 0.0575], ["N", 0.0, 0.5, 0.0718], ["N", 0.1667, 0.8333, 0.0718], ["N", 0.0, 0.0, 0.0718], ["N", 0.1667, 0.3333, 0.0718], ["N", 0.3333, 0.6667, 0.0718], ["N", 0.3333, 0.1667, 0.0718], ["N", 0.5, 0.5, 0.0718], ["N", 0.6667, 0.8333, 0.0718], ["N", 0.5, 0.0, 0.0718], ["N", 0.6667, 0.3333, 0.0718], ["N", 0.8333, 0.6667, 0.0718], ["N", 0.8333, 0.1667, 0.0718], ["Ga", 0.0, 0.5, 0.1152], ["Ga", 0.1667, 0.8333, 0.1152], ["Ga", 0.0, 0.0, 0.1152], ["Ga", 0.1667, 0.3333, 0.1152], ["Ga", 0.3333, 0.6667, 0.1152], ["Ga", 0.3333, 0.1667, 0.1152], ["Ga", 0.5, 0.5, 0.1152], ["Ga", 0.6667, 0.8333, 0.1152], ["Ga", 0.5, 0.0, 0.1152], ["Ga", 0.6667, 0.3333, 0.1152], ["Ga", 0.8333, 0.6667, 0.1152], ["Ga", 0.8333, 0.1667, 0.1152], ["N", 0.1667, 0.6667, 0.1294], ["N", 0.3333, 1.0, 0.1294], ["N", 0.1667, 0.1667, 0.1294], ["N", 0.3333, 0.5, 0.1294], ["N", 0.5, 0.8333, 0.1294], ["N", 0.5, 0.3333, 0.1294], ["N", 0.6667, 0.6667, 0.1294], ["N", 0.8333, 1.0, 0.1294], ["N", 0.6667, 0.1667, 0.1294], ["N", 0.8333, 0.5, 0.1294], ["N", 0.0, 0.8333, 0.1294], ["N", 1.0, 0.3333, 0.1294], ["Ga", 0.1667, 0.6667, 0.1728], ["Ga", 0.3333, 1.0, 0.1728], ["Ga", 0.1667, 0.1667, 0.1728], ["Ga", 0.3333, 0.5, 0.1728], ["Ga", 0.5, 0.8333, 0.1728], ["Ga", 0.5, 0.3333, 0.1728], ["Ga", 0.6667, 0.6667, 0.1728], ["Ga", 0.8333, 1.0, 0.1728], ["Ga", 0.6667, 0.1667, 0.1728], ["Ga", 0.8333, 0.5, 0.1728], ["Ga", 0.0, 0.8333, 0.1728], ["Ga", 1.0, 0.3333, 0.1728], ["N", 0.0, 0.5, 0.187], ["N", 0.1667, 0.8333, 0.187], ["N", 0.0, 0.0, 0.187], ["N", 0.1667, 0.3333, 0.187], ["N", 0.3333, 0.6667, 0.187], ["N", 0.3333, 0.1667, 0.187], ["N", 0.5, 0.5, 0.187], ["N", 0.6667, 0.8333, 0.187], ["N", 0.5, 0.0, 0.187], ["N", 0.6667, 0.3333, 0.187], ["N", 0.8333, 0.6667, 0.187], ["N", 0.8333, 0.1667, 0.187], ["Ga", 0.0, 0.5, 0.2305], ["Ga", 0.1667, 0.8333, 0.2305], ["Ga", 0.0, 0.0, 0.2305], ["Ga", 0.1667, 0.3333, 0.2305], ["Ga", 0.3333, 0.6667, 0.2305], ["Ga", 0.3333, 0.1667, 0.2305], ["Ga", 0.5, 0.5, 0.2305], ["Ga", 0.6667, 0.8333, 0.2305], ["Ga", 0.5, 0.0, 0.2305], ["Ga", 0.6667, 0.3333, 0.2305], ["Ga", 0.8333, 0.6667, 0.2305], ["Ga", 0.8333, 0.1667, 0.2305], ["N", 0.1667, 0.6667, 0.2447], ["N", 0.3333, 1.0, 0.2447], ["N", 0.1667, 0.1667, 0.2447], ["N", 0.3333, 0.5, 0.2447], ["N", 0.5, 0.8333, 0.2447], ["N", 0.5, 0.3333, 0.2447], ["N", 0.6667, 0.6667, 0.2447], ["N", 0.8333, 1.0, 0.2447], ["N", 0.6667, 0.1667, 0.2447], ["N", 0.8333, 0.5, 0.2447], ["N", 0.0, 0.8333, 0.2447], ["N", 1.0, 0.3333, 0.2447], ["H", 0.3333, 1.0, 0.2673], ["H", 0.1667, 0.1667, 0.2673], ["H", 0.3333, 0.5, 0.2673], ["H", 0.5, 0.8333, 0.2673], ["H", 0.6667, 0.6667, 0.2673], ["H", 0.6667, 0.1667, 0.2673], ["H", 0.8333, 0.5, 0.2673], ["H", 0.0, 0.8333, 0.2673], ["H", 1.0, 0.3333, 0.2673], ["O", 0.423, 0.833, 0.7261], ["Zr", 0.12, 0.4056, 0.82], ["O", 0.803, 0.9136, 0.745], ["O", 0.2042, 0.3962, 0.6661], ["O", 0.4718, 0.8827, 0.9093], ["O", 0.8289, 0.7787, 0.7041], ["O", 0.4358, 0.0858, 0.7053], ["Zr", 0.9945, 0.2903, 0.933], ["O", 0.503, 0.7118, 0.8595], ["Zr", 0.8544, 0.9986, 0.6962], ["O", 0.6775, 0.2859, 0.7249], ["O", 0.6584, 0.8237, 0.9596], ["Zr", 0.498, 0.2327, 0.8725], ["O", 0.6153, 0.4755, 0.7603], ["O", 0.3388, 0.6459, 0.9609], ["O", 0.0121, 0.0296, 0.8315], ["O", 0.9701, 0.2188, 0.8005], ["Zr", 0.0107, 0.8305, 0.9292], ["O", 0.7489, 0.7848, 0.7937], ["Zr", 0.3522, 0.9486, 0.9312], ["O", 0.3153, 0.217, 0.6616], ["O", 0.0851, 0.0385, 0.7776], ["O", 0.698, 0.0324, 0.7136], ["Si", 0.7848, 0.2568, 0.8756], ["O", 0.2077, 0.5222, 0.8558], ["Zr", 0.7882, 0.2336, 0.806], ["O", 0.4507, 0.8575, 0.7841], ["O", 0.1888, 0.8601, 0.9023], ["O", 0.6932, 0.8173, 0.6647], ["O", 0.308, 0.4983, 0.9115], ["O", 0.2868, 0.5269, 0.7192], ["Zr", 0.4442, 0.0184, 0.8037], ["O", 0.1256, 0.9066, 0.7181], ["O", 0.9535, 0.4425, 0.8197], ["O", 0.256, 0.085, 0.8608], ["O", 0.4557, 0.2182, 0.829], ["O", 0.6205, 0.0774, 0.8293], ["O", 0.9474, 0.3813, 0.7129], ["O", 0.7656, 0.5449, 0.8155], ["O", 0.7388, 0.9671, 0.8962], ["Zr", 0.6614, 0.7104, 0.8337], ["Zr", 0.1404, 0.8972, 0.7635], ["Zr", 0.4765, 0.3173, 0.9341], ["O", 0.1772, 0.3667, 0.9598], ["O", 0.5907, 0.5924, 0.7089], ["O", 0.9289, 0.7367, 0.7669], ["Zr", 0.3604, 0.4924, 0.8669], ["O", 0.5018, 0.5065, 0.8294], ["Si", 0.6866, 0.673, 0.6787], ["O", 0.5343, 0.7038, 0.7556], ["O", 0.0246, 0.7082, 0.8377], ["O", 0.0051, 0.9979, 0.6634], ["O", 0.744, 0.9253, 0.841], ["O", 0.6331, 0.1325, 0.8864], ["Zr", 0.5582, 0.3963, 0.8011], ["Zr", 0.4732, 0.2208, 0.743], ["O", 0.8135, 0.1308, 0.6648], ["O", 0.7395, 0.0605, 0.7806], ["Zr", 0.9586, 0.5989, 0.7928], ["Zr", 0.645, 0.1552, 0.6865], ["O", 0.8733, 0.212, 0.8545], ["Zr", 0.9243, 0.0355, 0.8717], ["O", 0.8637, 0.6589, 0.9574], ["O", 0.8556, 0.5596, 0.7195], ["O", 0.8053, 0.6454, 0.6607], ["O", 0.8778, 0.3451, 0.9049], ["O", 0.5161, 0.0013, 0.9614], ["O", 0.2406, 0.5168, 0.7874], ["Si", 0.8389, 0.4121, 0.731], ["O", 0.3584, 0.0291, 0.7607], ["Zr", 0.8239, 0.479, 0.9334], ["O", 0.1497, 0.6851, 0.7101], ["Zr", 0.7219, 0.6871, 0.7482], ["O", 0.531, 0.5444, 0.66], ["O", 0.2334, 0.3162, 0.8373], ["O", 0.0257, 0.195, 0.9019], ["O", 0.9655, 0.4495, 0.9584], ["O", 0.3507, 0.1588, 0.9607], ["O", 0.0435, 0.1242, 0.7115], ["Zr", 0.2275, 0.1477, 0.817], ["O", 0.2298, 0.9552, 0.8101], ["O", 0.7538, 0.6738, 0.8662], ["O", 0.4266, 0.3562, 0.8893], ["O", 0.1697, 0.8671, 0.6644], ["O", 0.9999, 0.9633, 0.9574], ["Zr", 0.5735, 0.9275, 0.8643], ["O", 0.3691, 0.2628, 0.7814], ["Zr", 0.381, 0.4412, 0.6945], ["Zr", 0.6517, 0.9605, 0.9354], ["O", 0.6751, 0.3079, 0.661], ["O", 0.8691, 0.4198, 0.7667], ["O", 0.9764, 0.9118, 0.8928], ["O", 0.8312, 0.1438, 0.9569], ["O", 0.1556, 0.7158, 0.774], ["Zr", 0.3208, 0.6673, 0.758], ["O", 0.6535, 0.3897, 0.9064], ["O", 0.5001, 0.9843, 0.6616], ["O", 0.7331, 0.349, 0.8555], ["O", 0.4198, 0.1306, 0.9109], ["O", 0.6487, 0.3659, 0.9618], ["Zr", 0.1798, 0.0845, 0.6917], ["O", 0.3826, 0.9116, 0.8493], ["O", 0.1791, 0.8438, 0.9588], ["O", 0.3491, 0.2749, 0.7179], ["O", 0.6019, 0.2232, 0.7849], ["O", 0.9286, 0.6285, 0.9029], ["Si", 0.3243, 0.5073, 0.9463], ["Zr", 0.3352, 0.8643, 0.6908], ["Zr", 0.1261, 0.5088, 0.69], ["O", 0.0057, 0.5599, 0.6625], ["Zr", 0.614, 0.9146, 0.7507], ["O", 0.309, 0.6911, 0.6649], ["Zr", 0.8921, 0.0015, 0.792], ["Zr", 0.1932, 0.8861, 0.8573], ["O", 0.4482, 0.473, 0.9583], ["Zr", 0.8508, 0.5727, 0.86], ["Zr", 0.9845, 0.7116, 0.6914]]}, "definitions": "The barrier for holes is the channel's valence edge less the insulator's, and that for electrons is the insulator's conduction edge less the channel's. By our own rule, the glass's valence edge passes over one filled level for every 20 anions, which in oxides usually puts it 0.2 to 0.7 eV under the highest, and with nitrogen can put it further. Its conduction edge passes over up to as many empty levels that are spread over fewer than ten atoms.", "run_times": ["r²SCAN and HSE06 on the channel's crystal (4 atoms): 11 s on 16 vCPUs (Intel Xeon).", "melt, quench and vibrations of the glass with PET-MAD, 6 runs (99 atoms): 1,009 to 1,249 s each on 4 vCPUs (Intel Xeon).", "r²SCAN relaxation of the glass in the DFT code, 6 runs (99 atoms): 98 to 351 s each on 16 vCPUs (AMD EPYC, Intel Xeon).", "levels of the glass in the DFT code, once with HSE06 and twice with dielectric-dependent PBE0, 6 runs (99 atoms): 183 to 368 s each on 16 vCPUs (AMD EPYC).", "melt and quench of the insulator on the channel with PET-MAD, 10 runs (285 atoms): 648 to 1,609 s each on 16 vCPUs (AMD EPYC, Intel Xeon).", "r²SCAN relaxation of the stack in the DFT code, 10 runs (375 atoms): 331 to 1,126 s each on 16 vCPUs (AMD EPYC, Intel Xeon)."]}